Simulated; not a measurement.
{"formula": "InVO4", "space_group": "C2/m", "property": "effective masses", "method": {"name": "r²SCAN without spin–orbit coupling or phonons, as the bare bands' conductivity masses, averaged over each edge's carriers at 300 K", "program": "The DFT code and BoltzTraP2 26.3.1"}, "notes": ["A carrier's mass is the harmonic mean over directions.", "The distance to the next band is the least at one k-point, among the states within 0.1 eV of the edge.", "Coordinates of k are in the reciprocal axes of the conventional cell.", "The remaining notes are on the crystal's structure and ground state.", "A real form can lie above another if it is made at high pressure or temperature. DFT can also misrank two forms, as r²SCAN puts rutile above anatase, and hcp Co above bcc.", "In our tests on thirteen oxides of pentavalent V, the gap in r²SCAN was from 13% narrower than the measured one to 30% wider, and more often wider."], "caution": "Some of these results are doubtful; see the notes after them.", "structure": {"cell": {"a": 10.306, "b": 9.429, "c": 7.058, "beta": 104.82}, "sites": [["In", "4g", 0, 0.1875, 0], ["In", "4i", 0.2112, 0, 0.3684], ["V", "4h", 0, 0.252, 0.5], ["V", "4i", 0.2732, 0, 0.905], ["O", "4i", 0.1412, 0, 0.0388], ["O", "4i", 0.2066, 0, 0.6622], ["O", "8j", 0.0479, 0.1553, 0.313], ["O", "8j", 0.1324, 0.3498, 0.6078], ["O", "8j", 0.1402, 0.3512, 0.027]], "relaxed_in": "r²SCAN", "starting_structure": "a calculated one from the Materials Project"}, "values": {"electron_mass_mₑ": 3.5, "electron_masses_by_direction_mₑ": {"at 30° from c": 2.4, "along b": 2.7, "at 30° from the normal to the bc plane": 15}, "electron_density_of_states_mass_mₑ": 4.0, "effective_density_of_conduction_states_at_300_K_per_cm3": 2e+20, "conduction_bottom_at": "Γ", "distance_to_the_next_conduction_band_eV": 0.22, "hole_mass_mₑ": 3.5, "hole_masses_by_direction_mₑ": {"along b": 2.3, "at 4° from a": 2.8, "at 4° from the normal to the ab plane": 14}, "hole_density_of_states_mass_mₑ": 3.9, "effective_density_of_valence_states_at_300_K_per_cm3": 1.9e+20, "valence_top_at": "zone-boundary point k = (1, 0, −0.5)", "distance_to_the_next_valence_band_eV": 0.05}, "ground_state": {"method": "r²SCAN", "program": "dft", "energy_above_hull_meV_per_atom": 24, "magnetic_order": "none"}, "notes_on_the_results": {"notes": ["The remaining notes are on the crystal's structure and ground state.", "The crystal lies 24 meV per atom above another structure of this formula, a measured one (COD 2106117) in space group Cmcm."], "on_the_method": {"known_error": "We have no test on bands as narrow as its electrons' and holes', whose masses depend strongly on the functional, and whose real carriers often hop as small polarons."}}, "run_times": {"this_property": ["r²SCAN single point with band energies, 5 runs (24 atoms, 36 k-points): from 7 s (bands at 32 k-points) to 63 s (bands at 320 k-points) on 16 vCPUs, summing to 2.6 min.", "BoltzTraP2, band interpolation and Boltzmann transport (24 atoms, 11 bands, 343 irreducible k-points): 6 s on 4 vCPUs (AMD EPYC).", "Together these used 43 vCPU-minutes."]}}